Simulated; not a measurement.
{"formula": "K2TaF6", "space_group": "P4_2/mnm", "property": "relaxed structure and formation energy", "method": {"name": "r²SCAN", "program": "dft", "known_error": "On oxides and halides in our tests, it missed measured formation enthalpies by 0.07 eV per atom and volumes by 1% on average. Its competing phases and elements may have used any of our builds. Put on one zero, their energies agreed within 0.13 meV per atom in nine of ten, but about one magnetic run in fifty ended in another state."}, "notes": ["DFT took every step of the relaxation. No distortion of lower symmetry was looked for, except any that an order of spins or orbitals brings, so the crystal may be unstable against one.", "The values with spin–orbit coupling rest on a further run, with no atom moved and the spins started along c. All the others leave it out.", "The hull is built from a list of measured and predicted phases of these elements, in the same method. Most of those were relaxed by a learned potential and then loosely by DFT, which in a few left the potential's cell as it was.", "In our tests the cohesive energies of 22 transition metals missed by 0.4 eV per atom on average, and a compound carries its elements' errors in proportion.", "A label such as F1 counts that element's sites, in the structure's order.", "The formation energy is relative to bcc K, bcc Ta and F₂ molecules.", "Our list of phases has no other structure of this formula, so none was compared.", "The magnetic orders were compared without spin–orbit coupling, which is strong on Ta, and can change which is lowest.", "r²SCAN can choose the wrong magnetic order, or give one to a crystal that really has none."], "caution": "Some of these results are doubtful; see the notes after them.", "values": {"formation_energy_eV_per_atom": -3.218, "energy_above_hull_meV_per_atom": 135, "cohesive_energy_eV_per_atom": 4.88, "band_gap_eV": 0.68, "gap_is_direct": true, "least_direct_gap_eV": 0.68, "density_g_per_cm3": 3.59, "volume_Å3_per_atom": 19.2, "magnetic_order": "ferromagnetic", "kind_of_order_is_decided_in_this_method": false, "net_moment_μB_per_formula_unit": 1.0, "formation_energy_with_spin_orbit_eV_per_atom": -3.218, "band_gap_with_spin_orbit_eV": 0.6, "dimensions_of_bonding": 3, "is_polar": false, "nearest_neighbours_Å": {"Ta–F": 1.98, "K–F": 2.58}, "neighbours": {"K": "6 F (2 at 2.58, 2 at 2.64 and 2 at 2.72 Å) [KF₆ octahedron, angles 62 to 102°]", "Ta": "6 F (4 at 1.98 and 2 at 2.02 Å) [TaF₆ octahedron]", "F1": "1 Ta at 2.02 Å and 2 K at 2.64 Å", "F2": "1 Ta at 1.98 Å and 2 K at 2.58 and 2.72 Å"}, "shortest_distances_of_other_pairs_Å": {"K–K": 3.6, "K–Ta": 3.73}, "lowest_mixture_of_other_formulas": [{"formula": "K3TaF8", "space_group": "P6_3mc", "share_of_atoms": 0.533, "formation_energy_eV_per_atom": -3.392, "structure_is_from": "the Materials Project"}, {"formula": "K2TaF7", "space_group": "P2_1/c", "share_of_atoms": 0.444, "formation_energy_eV_per_atom": -3.473, "structure_is_from": "the Materials Project"}, {"formula": "Ta", "space_group": "P-42_1m", "share_of_atoms": 0.022, "formation_energy_eV_per_atom": -0.01, "lies_below_the_elements_reference": true, "structure_is_from": "the Materials Project"}], "energy_above_that_mixture_meV_per_atom": 135, "lower_form_from_a_second_start": {"space_group": "P4_2/mnm", "cell": {"a": 5.419, "c": 11.605}, "sites": [["K", "4e", 0, 0, 0.3345], ["Ta", "2a", 0, 0, 0], ["F", "4f", 0.2526, 0.2526, 0], ["F", "8j", 0.3331, 0.3331, 0.3657]]}}, "structure": {"cell": {"a": 5.592, "c": 11.049}, "sites": [["K", "4e", 0, 0, 0.3373], ["Ta", "2a", 0, 0, 0], ["F", "4f", 0.255, 0.255, 0], ["F", "8j", 0.3226, 0.3226, 0.3741]], "relaxed_in": "r²SCAN", "before_relaxation": {"source": "a guess, made by putting other elements into a known structure and scaling its cell", "space_group": "P4_2/mnm", "cell": {"a": 5.507, "c": 11.226}, "sites": [["K", "4e", 0, 0, 0.336], ["Ta", "2a", 0, 0, 0], ["F", "4f", 0.285, 0.285, 0], ["F", "8j", 0.309, 0.309, 0.359]]}}, "notes_on_the_results": {"notes": ["The lowest orders that were compared lie within 1 meV per magnetic atom of each other, so in this method the crystal would order only below about 10 K, if at all, unless other pairs of spins couple more strongly.", "Started from a learned potential's guess instead, DFT relaxes the crystal into another form, with space group P4_2/mnm and 18.94 Å³ per atom, which is 17 meV per atom lower, and which the energy above the hull doesn't count. That form is ferromagnetic, with moments of up to 0.37 μB within atomic spheres.", "Neighbours in that form: K has 6 F (2 at 2.58, 2 at 2.65 and 2 at 2.70 Å). Ta has 6 F (2 at 1.94 and 4 at 2.02 Å) [TaF₆ octahedron, angles 79 to 101°]. F1 has 1 Ta at 1.94 Å and 2 K at 2.70 Å. F2 has 1 Ta at 2.02 Å and 2 K at 2.58 and 2.65 Å. The shortest K–K distance is 3.84 Å and K–Ta 3.88 Å.", "The other values and the later notes are of the crystal, and not of that form.", "The magnetic order is undecided, since the lowest states are too close to rank with confidence.", "The band gap is direct, at Γ. Both edges of the gap belong to the majority spin. The valence bands are as high at Z, to within 0.01 eV.", "Without a U, the gap in r²SCAN of a compound with moments on an open d shell can be several times too narrow."]}, "run_times": {"relaxation_and_ground_state": ["The learned potential PET-MAD, first guess at the structure, which DFT may not use (18 atoms): 10 s on 4 vCPUs (Intel Xeon).", "r²SCAN single point, 8 runs (18 atoms): from 12 s (75 k-points, light settings) to 31 s (64 k-points, spin-polarised, light settings) on 4 vCPUs (Intel Xeon), summing to 2.9 min.", "r²SCAN single point, 14 runs (spin-polarised): from 9 s (18 atoms, 75 k-points, light settings) to 62 s (36 atoms, 64 k-points) on 16 vCPUs (Intel Xeon), summing to 5.1 min.", "r²SCAN relaxation, 4 runs (18 atoms, spin-polarised): from 12 s (32 k-points, 6 steps) to 19 s (64 k-points, 8 steps) on 16 vCPUs (Intel Xeon), summing to 62 s.", "r²SCAN single point with band energies, 3 runs (18 atoms, spin-polarised): from 17 s (128 k-points, bands at 13 k-points) to 40 s (128 k-points, bands at 63 k-points) on 16 vCPUs (Intel Xeon), summing to 75 s.", "r²SCAN+SOC single point with band energies (18 atoms, 75 k-points, bands at 11 k-points): 20 s on 16 vCPUs (Intel Xeon).", "Together these used 2.3 vCPU-hours."]}}